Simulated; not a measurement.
{"reaction": "[Sn(H₂O)₅]²⁺ + C₂H₆O₇P₂²⁻ ⇌ [Sn(C₂H₆O₇P₂)(H₂O)₂] + 3 H₂O", "what": "Binding of C₂H₆O₇P₂²⁻, to give Sn(II) with 1 × 1-hydroxyethane-1,1-diphosphonate, at a net charge of 0", "ligand": {"name": "1-hydroxyethane-1,1-diphosphonate", "as_a_neutral_molecule": "C₂H₈O₇P₂", "SMILES_without_its_movable_protons,_and_with_its_donors_numbered": "[O-:1]P([O-:2])(=[O:3])C(C)([O-:7])P([O-:4])([O-:5])=[O:6]"}, "about": "An equilibrium in water at 25 °C and infinite dilution, of the sort that decides what wet etches, cleans and polishes dissolve and keep in solution. A complex here has one central atom, and is given in its lowest form found, with whatever number of bound waters that has. Ions and ligands are crossed to fill series, so many of these species would really precipitate, polymerise or react further, or form too slowly to be seen, and none of that is considered.", "series": ["Binding of C₂H₆O₇P₂²⁻, to give M(II) with 1 × 1-hydroxyethane-1,1-diphosphonate, at a net charge of 0", "Binding of L, with a charge of −2, to give Sn(II) with 1 × L, at a net charge of 0", "Binding of C₂H₆O₇P₂²⁻, to give Sn(II) with n × 1-hydroxyethane-1,1-diphosphonate, at a net charge of +2 − 2n"], "method": {"solvent": "There are two models of the water, both inside a continuum. The fuller one gives each solute 12 explicit outer waters, beyond any that are bound to its centre. The other has no outer waters. The continuum has no hydrogen bonds, and hydrates small or highly charged ions too weakly, so without outer waters a reaction that neutralises charge is often too favourable by many powers of ten.", "structures": "The learned potential OrbMol-v2, with a cheap continuum and corrections from DFT, searched the number of bound waters, the donors, the protons' places, the shape and the conformation. The lowest forms were then relaxed in B3LYP-D4 by PySCF, in C-PCM water with SMD's radii, with def2-SVP on H to F, def2-TZVP on heavier atoms (less the main groups' f functions), and diffuse functions on N, chalcogens and halogens. They were ranked by their free energy in ωB97M-V, the main method, less 8 kJ/mol for each bound water, which is our estimate of its gain from outer waters. The lowest was given outer waters, as were any close second and any likely form with one or two more bound waters, which may last only among outer ones. The lowest of those was then taken, by that method and the potential's vibrations, or by DFT's own where those were in doubt. It's used in every method. The model with no outer waters uses the form from which that cluster was begun, which needn't be its own lowest. Except under its clusters, a species is described below as it is with no outer waters.", "outer_waters": "The learned potential searched about 250 arrangements of the outer waters on that form, and B3LYP-D4 relaxed the whole of the likeliest cluster in which the solute keeps its protons and ligands. Its vibrations are from one-sided differences of DFT's forces, less the potential's estimate of their anharmonic error. A solute X has the chemical potential of X(H₂O)₁₂, less that of (H₂O)₁₂ at a twelfth of the liquid's concentration. One minimum so stands for the liquid's many arrangements. Bound waters may come off as it relaxes, which leaves more than 12 outer ones, and those further ones are subtracted at water's own chemical potential. The solute's conformation isn't searched again among the waters, so it may keep an inner hydrogen bond that they would really open. A free ligand, or an ion with only water's ligands, usually has the mean of two or three independent searches. Any CCSD(T) value with outer waters is ωB97M-V's, plus what CCSD(T) changes in the reaction without them, in which each proton is for this counted as H₃O⁺ less H₂O. There is none if a species has another form among the waters.", "free_energies": "All methods share the terms for nuclear motion: a rigid rotor with B3LYP-D4's unscaled harmonic vibrations, from differences of its forces, with Grimme's free-rotor entropy for modes under about 100 cm⁻¹. Small imaginary wavenumbers, which waters' nearly free turns often give, count as real. The terms include the spin's multiplicity and the symmetry number, which for a complex and its clusters is that of its donors on the nearest ideal polyhedron, halved if it's chiral and its ligand isn't. A linear complex has the whole molecule's, if that is larger. Other forms, conformers and orbital degeneracy aren't counted. Solutes are at 1 mol/L, and water is the pure liquid.", "open_forms": "Where one of the free ligand's lowest forms was closed by a hydrogen bond from an acidic OH, its open conformers were searched too, and the lowest was also given outer waters, unless it lay far higher.", "further_searches": "The outer waters of [Sn(H₂O)₅]²⁺ were searched three more times than usual, since its first result was in doubt, and it has the mean of the clusters that are given below.", "energies": "Final energies are single points by PySCF, in the def2-TZVPD basis with density fitting, in SMD's continuum of water at 25 °C, with SMD18's radii for Br and I and at least 2 Å for each metal. Elements past Kr have def2's scalar-relativistic core potentials, and there is no other relativity, no spin–orbit coupling and no counterpoise correction. The second continuum is C-PCM, with 1.2 times the van der Waals radii (1.32 Å for H, and at least 2.4 Å for metals) and no surface tensions. The values in a vacuum are on the same structures. There most ions with two or more negative charges don't bind their last electrons, which only the basis holds in.", "water": "With outer waters, a water molecule's chemical potential is the step from (H₂O)₁₂ to (H₂O)₁₃, by the means of about 16 searches of each. Without them, it's that of one molecule in the continuum, at 55.34 mol/L.", "properties": "Charges, spins and Wiberg's bond orders are of ωB97M-V's orbitals in SMD, in intrinsic atomic orbitals that are built on the free atoms' Hartree–Fock orbitals. The frontier levels are that calculation's too, where the lowest empty one is often a diffuse state, and the dipole is about the centre of mass.", "tests": "Of 464 species that were searched again with twice the starts, 13 came out over 14 kJ/mol lower with outer waters, which is 2.5 powers of ten in a constant, and 13 as much higher. The largest fall was 25 kJ/mol. Of 925 searches of outer waters on ions that had several, 1 ended over 25 kJ/mol above their middle one, or the lower of two. Such a stray is left out, but wouldn't be noticed in a complex with a ligand, which nearly always has only one. In 189 reactions with no outer waters, ωB97M-V/def2-QZVPPD was 2.9 kJ/mol from the main method on average (4.2% of their free energies' mean size). In 189 reactions with no outer waters, ωB97M-V by Psi4 was 0.9 kJ/mol from the main method on average (1.3% of their free energies' mean size).", "runs": "The runs below include those on rival forms, whose warnings needn't apply to the forms that are used."}, "results": [{"model": "with 12 outer waters", "equation": "[Sn(H₂O)₅]²⁺ + C₂H₆O₇P₂²⁻ ⇌ [Sn(C₂H₆O₇P₂)(H₂O)₂] + 3 H₂O", "known_error": "Against 553 binding constants that were measured, or follow from measured constants, ωB97M-V's values with 12 outer waters were 2.5 powers of ten off on average (50% of their mean size), with a mean error of +1.8. The other methods' average misses were: PBE0-D3(BJ) 3.3, r²SCAN-D4 2.9, CCSD(T) 2.5 (on 131). Between like-charged cases that differ only in the ion or the ligand, the 2741 changes were off by 67% of their measured mean size, and 92% of the 1754 of a power of ten or more had the right sign. Within one oxidation state, the 2708 changes were off by 67% of their measured mean size, and 92% of the 1736 of a power of ten or more had the right sign. The check of ωB97M-V, whose marks were 2 powers of ten, 50% and 85%, was missed. For the 172 with a ligand that we class, like this one, as binding by two donors, the mean error was +2.3, with a standard deviation of 1.8. For the 77 with this case's charges, the mean error was +2.1, with a standard deviation of 2.1. For the 15 with this ion, the mean error was +0.1, with a standard deviation of 3.9. For the 5 with this ligand, the mean error was +2.5, with a standard deviation of 1.8.", "scatter": "Independent searches of one solute's outer waters scatter by about 6 kJ/mol, which here is a standard deviation of about 1.3 in the value.", "log₁₀ K of binding": {"ωB97M-V": 7.4, "PBE0-D3(BJ)": 8.7, "r²SCAN-D4": 6.3}, "agreement": "The 3 methods agree in sign, and span 2.4, or 32% of ωB97M-V's value. They share the structures and the model of the water, whose errors aren't in that spread."}, {"model": "with no outer waters", "equation": "[Sn(H₂O)₅]²⁺ + C₂H₆O₇P₂²⁻ ⇌ [Sn(C₂H₆O₇P₂)(H₂O)₃] + 2 H₂O", "known_error": "Against 553 binding constants that were measured, or follow from measured constants, ωB97M-V's values with no outer waters were 9.3 powers of ten off on average (185% of their mean size), with a mean error of +9.3. The other methods' average misses were: PBE0-D3(BJ) 10.0, r²SCAN-D4 10.1, LC-ωPBE-D3(BJ) 10.4, CCSD(T) 9.1 (on 188). Between like-charged cases that differ only in the ion or the ligand, the 2741 changes were off by 121% of their measured mean size, and 93% of the 1754 of a power of ten or more had the right sign. Within one oxidation state, the 2708 changes were off by 120% of their measured mean size, and 93% of the 1736 of a power of ten or more had the right sign. The check of ωB97M-V, whose marks were 2 powers of ten, 50% and 85%, was missed. For the 172 with a ligand that we class, like this one, as binding by two donors, the mean error was +9.8, with a standard deviation of 4.6. For the 77 with this case's charges, the mean error was +10.2, with a standard deviation of 3.4. For the 15 with this ion, the mean error was +10.8, with a standard deviation of 7.8. For the 5 with this ligand, the mean error was +17.5, with a standard deviation of 4.3.", "log₁₀ K of binding": {"ωB97M-V": 19.4, "PBE0-D3(BJ)": 19.9, "r²SCAN-D4": 19.1, "LC-ωPBE-D3(BJ)": 20.9}, "agreement": "The 4 methods agree in sign, and span 1.8, or 9% of ωB97M-V's value. They share the structures and the model of the water, whose errors aren't in that spread.", "in_another_continuum": {"ωB97M-V in C-PCM": 29.8}}], "free_energy's_parts_kJ_per_mol": {"ωB97M-V energy in a vacuum": -1631.2, "ωB97M-V SMD solvation": 1516.9, "B3LYP-D4 nuclear motion, with spin and symmetry": 3.6, "total with no outer waters": -110.7, "ωB97M-V change to the model with outer waters": 68.5, "total with 12 outer waters": -42.2}, "species": [{"species": "[Sn(H₂O)₅]²⁺", "spin": "singlet", "coordination_number": 5, "shape": "irregular, and nearest to square pyramidal", "bonds_to_the_centre": [{"donor": "H₂O", "B3LYP-D4_lengths_Å": [2.319, 2.481, 2.482, 2.491, 2.507], "ωB97M-V_bond_orders": [0.33, 0.26, 0.25, 0.25, 0.25]}], "ωB97M-V_charges_e": {"Sn": 1.26, "H₂O, on average": 0.15}, "most_positive_proton": {"on": "O", "ωB97M-V_charge_e": 0.44, "B3LYP-D4_bond_length_Å": 0.973}, "ωB97M-V_levels_eV": {"highest filled": -10.221, "lowest empty": 0.489}, "ωB97M-V_dipole_D": 5.11, "ωB97M-V_SMD_solvation_energy_kJ_per_mol": -917.5, "B3LYP-D4_zero_point_energy_kJ_per_mol": 315.7, "symmetry_number": 4, "searched": {"relaxations by the learned potential": 264, "constitutions ranked by DFT": 10, "forms that DFT began to relax": 6}, "other_forms": [{"form": "[Sn(H₂O)₆]²⁺", "spin": "singlet", "shape": "pentagonal pyramidal", "donors": {"H₂O": 6}, "free_energy_above_it_with_no_outer_waters_kJ_per_mol": {"ωB97M-V": 6.6, "PBE0-D3(BJ)": 8.4, "r²SCAN-D4": 5.4, "LC-ωPBE-D3(BJ)": 10.0}}, {"form": "[Sn(H₂O)₄]²⁺", "spin": "singlet", "shape": "seesaw", "donors": {"H₂O": 4}, "free_energy_above_it_with_no_outer_waters_kJ_per_mol": {"ωB97M-V": 3.4, "PBE0-D3(BJ)": 4.0, "r²SCAN-D4": 6.8, "LC-ωPBE-D3(BJ)": -0.4}}], "forms_compared_with_outer_waters": {"about": "Each is from its own search, and as DFT left it. Their free energies are by ωB97M-V and the learned potential's vibrations, and are unsure by about 10 kJ/mol. ", "forms": [{"form": "[Sn(H₂O)₅]²⁺", "spin": "singlet", "shape": "square pyramidal", "donors": {"H₂O": 5}, "free_energy_kJ_per_mol": 0}, {"form": "[Sn(H₂O)₆]²⁺", "spin": "singlet", "shape": "pentagonal pyramidal", "donors": {"H₂O": 6}}]}, "its_clusters_with_outer_waters": [{"hydrogen_bonds_given_to_the_outer_waters": 8, "hydrogen_bonds_taken_from_them": 2, "ωB97M-V_charge_on_them_e": 0.56, "B3LYP-D4_bonds_to_the_centre_Å": {"H₂O": [2.218, 2.295, 2.387, 2.653, 2.821]}, "ωB97M-V_chemical_potential_less_that_with_no_outer_waters_kJ_per_mol": -32.2}, {"hydrogen_bonds_given_to_the_outer_waters": 9, "hydrogen_bonds_taken_from_them": 3, "ωB97M-V_charge_on_them_e": 0.55, "B3LYP-D4_bonds_to_the_centre_Å": {"H₂O": [2.281, 2.332, 2.442, 2.587, 2.758]}, "ωB97M-V_chemical_potential_less_that_with_no_outer_waters_kJ_per_mol": -6.0}, {"hydrogen_bonds_given_to_the_outer_waters": 9, "hydrogen_bonds_taken_from_them": 2, "ωB97M-V_charge_on_them_e": 0.58, "B3LYP-D4_bonds_to_the_centre_Å": {"H₂O": [2.224, 2.322, 2.39, 2.698, 2.752]}, "ωB97M-V_chemical_potential_less_that_with_no_outer_waters_kJ_per_mol": -17.1}, {"hydrogen_bonds_given_to_the_outer_waters": 10, "hydrogen_bonds_taken_from_them": 2, "ωB97M-V_charge_on_them_e": 0.6, "B3LYP-D4_bonds_to_the_centre_Å": {"H₂O": [2.259, 2.321, 2.441, 2.565, 2.777]}, "ωB97M-V_chemical_potential_less_that_with_no_outer_waters_kJ_per_mol": -20.9}, {"hydrogen_bonds_given_to_the_outer_waters": 10, "hydrogen_bonds_taken_from_them": 2, "ωB97M-V_charge_on_them_e": 0.63, "B3LYP-D4_bonds_to_the_centre_Å": {"H₂O": [2.229, 2.364, 2.514, 2.525, 2.742]}, "ωB97M-V_chemical_potential_less_that_with_no_outer_waters_kJ_per_mol": -21.6}]}, {"species": "C₂H₆O₇P₂²⁻", "spin": "singlet", "the_ligands'_movable_protons_are_on": {"phosphoryl O": 2, "alcohol O": 1}, "most_positive_proton": {"on": "O", "ωB97M-V_charge_e": 0.421, "B3LYP-D4_bond_length_Å": 0.972}, "ωB97M-V_most_negative_donor's_charge_e": -1.14, "ωB97M-V_levels_eV": {"highest filled": -9.209, "lowest empty": 0.97}, "ωB97M-V_dipole_D": 12.96, "ωB97M-V_SMD_solvation_energy_kJ_per_mol": -886.7, "B3LYP-D4_zero_point_energy_kJ_per_mol": 276.3, "symmetry_number": 1, "searched": {"relaxations by the learned potential": 528, "constitutions ranked by DFT": 3, "forms that DFT began to relax": 5}, "other_forms": [{"form": "C₂H₆O₇P₂²⁻", "spin": "singlet", "the_ligands'_movable_protons_are_on": {"phosphoryl O": 2, "alcohol O": 1}, "conformation": "closed by a hydrogen bond from an acidic OH to another of its oxygens", "free_energy_above_it_with_no_outer_waters_kJ_per_mol": {"ωB97M-V": -16.5, "PBE0-D3(BJ)": -21.4, "r²SCAN-D4": -20.1, "LC-ωPBE-D3(BJ)": -18.7}}], "forms_compared_with_outer_waters": {"about": "Each is from its own search, and as DFT left it. Their free energies are by ωB97M-V and the learned potential's vibrations, and are unsure by about 10 kJ/mol. ", "forms": [{"form": "C₂H₆O₇P₂²⁻", "spin": "singlet", "the_ligands'_movable_protons_are_on": {"phosphoryl O": 2, "alcohol O": 1}, "free_energy_kJ_per_mol": 0}, {"form": "C₂H₆O₇P₂²⁻", "spin": "singlet", "the_ligands'_movable_protons_are_on": {"phosphoryl O": 2, "alcohol O": 1}, "conformation": "closed by a hydrogen bond from an acidic OH to another of its oxygens", "free_energy_kJ_per_mol": 5}]}, "its_clusters_with_outer_waters": [{"hydrogen_bonds_given_to_the_outer_waters": 3, "hydrogen_bonds_taken_from_them": 12, "ωB97M-V_charge_on_them_e": -0.51, "ωB97M-V_chemical_potential_less_that_with_no_outer_waters_kJ_per_mol": -48.8}, {"hydrogen_bonds_given_to_the_outer_waters": 3, "hydrogen_bonds_taken_from_them": 10, "ωB97M-V_charge_on_them_e": -0.44, "ωB97M-V_chemical_potential_less_that_with_no_outer_waters_kJ_per_mol": -50.6}, {"hydrogen_bonds_given_to_the_outer_waters": 2, "hydrogen_bonds_taken_from_them": 11, "ωB97M-V_charge_on_them_e": -0.51, "ωB97M-V_chemical_potential_less_that_with_no_outer_waters_kJ_per_mol": -40.6}]}, {"species": "[Sn(C₂H₆O₇P₂)(H₂O)₃]", "spin": "singlet", "coordination_number": 5, "shape": "irregular, and nearest to square pyramidal", "bonds_to_the_centre": [{"donor": "phosphoryl O of C₂H₆O₇P₂", "B3LYP-D4_lengths_Å": [2.191, 2.221], "ωB97M-V_bond_orders": [0.44, 0.41]}, {"donor": "H₂O", "B3LYP-D4_lengths_Å": [2.445, 2.664, 2.778], "ωB97M-V_bond_orders": [0.27, 0.19, 0.14]}], "ωB97M-V_charges_e": {"Sn": 1.15, "C₂H₆O₇P₂": -1.35, "H₂O, on average": 0.07}, "the_ligands'_movable_protons_are_on": {"phosphoryl O": 2, "alcohol O": 1}, "most_positive_proton": {"on": "O", "ωB97M-V_charge_e": 0.438, "B3LYP-D4_bond_length_Å": 0.974}, "ωB97M-V_levels_eV": {"highest filled": -9.764, "lowest empty": 0.684}, "ωB97M-V_dipole_D": 20.94, "ωB97M-V_SMD_solvation_energy_kJ_per_mol": -225.7, "B3LYP-D4_zero_point_energy_kJ_per_mol": 472.2, "symmetry_number": 1, "searched": {"relaxations by the learned potential": 308, "constitutions ranked by DFT": 32, "forms that DFT began to relax": 9}, "other_forms": [{"form": "[Sn(C₂H₆O₇P₂)(H₂O)₂]", "spin": "singlet", "shape": "seesaw", "donors": {"phosphoryl O of C₂H₆O₇P₂": 2, "H₂O": 2}, "the_ligands'_movable_protons_are_on": {"phosphoryl O": 2, "alcohol O": 1}, "free_energy_above_it_with_no_outer_waters_kJ_per_mol": {"ωB97M-V": -7.2, "PBE0-D3(BJ)": -9.6, "r²SCAN-D4": -6.2, "LC-ωPBE-D3(BJ)": -10.9}}, {"form": "[Sn(C₂H₆O₇P₂)(H₂O)]", "spin": "singlet", "shape": "seesaw", "donors": {"phosphoryl O of C₂H₆O₇P₂": 2, "alcohol OH of C₂H₆O₇P₂": 1, "H₂O": 1}, "the_ligands'_movable_protons_are_on": {"phosphoryl O": 2, "alcohol O, bound to the centre": 1}, "free_energy_above_it_with_no_outer_waters_kJ_per_mol": {"ωB97M-V": -8.2, "PBE0-D3(BJ)": -9.8, "r²SCAN-D4": -4.8, "LC-ωPBE-D3(BJ)": -14.6}}], "B3LYP-D4_harmonic_wavenumbers_cm⁻¹": "41 50 67 84 88 90 94 110 120 137 152 159 172 177 187 204 218 220 235 249 258 269 278 294 296 318 325 327 351 365 398 409 436 440 448 449 493 522 534 562 630 766 791 832 861 874 920 983 1000 1007 1031 1090 1099 1125 1184 1210 1305 1382 1434 1446 1574 1588 1610 3043 3128 3154 3381 3447 3742 3742 3748 3760 3790 3805 3840", "B3LYP-D4_atoms_Å": "Sn 0.000 0.000 0.000; O 2.110 -0.571 0.135; P 3.224 -0.406 -0.901; O 4.596 -0.856 -0.216; O 3.064 -1.162 -2.178; C 3.384 1.399 -1.241; C 4.696 1.719 -1.958; O 3.331 2.042 0.049; P 1.923 1.961 -2.249; O 0.664 1.395 -1.596; O 1.916 3.556 -2.026; O 2.120 1.711 -3.701; H 4.747 2.794 -2.191; H 4.778 1.156 -2.897; H 5.547 1.459 -1.313; O 0.418 -1.071 2.528; O 0.884 1.883 1.285; O 0.311 -1.612 -2.098; H 4.746 -0.507 0.681; H 3.661 2.952 -0.035; H 1.607 3.838 -1.148; H 1.330 -0.895 2.809; H -0.132 -0.617 3.186; H 1.807 2.013 0.951; H 0.969 1.668 2.228; H 1.282 -1.588 -2.267; H 0.120 -2.529 -1.845", "forms_compared_with_outer_waters": {"about": "Each is from its own search, and as DFT left it. Their free energies are by ωB97M-V and the learned potential's vibrations, and are unsure by about 10 kJ/mol. ", "forms": [{"form": "[Sn(C₂H₆O₇P₂)(H₂O)₂]", "spin": "singlet", "shape": "seesaw", "donors": {"phosphoryl O of C₂H₆O₇P₂": 2, "H₂O": 2}, "the_ligands'_movable_protons_are_on": {"phosphoryl O": 2, "alcohol O": 1}, "free_energy_kJ_per_mol": 0}, {"form": "[Sn(C₂H₆O₇P₂)(H₂O)]", "spin": "singlet", "shape": "trigonal pyramidal", "donors": {"phosphoryl O of C₂H₆O₇P₂": 2, "H₂O": 1}, "the_ligands'_movable_protons_are_on": {"phosphoryl O": 2, "alcohol O": 1}, "free_energy_kJ_per_mol": 10}]}, "its_clusters_with_outer_waters": [{"its_form_in_this_cluster": {"form": "[Sn(C₂H₆O₇P₂)(H₂O)₂]", "spin": "singlet", "shape": "seesaw", "donors": {"phosphoryl O of C₂H₆O₇P₂": 2, "H₂O": 2}, "the_ligands'_movable_protons_are_on": {"phosphoryl O": 2, "alcohol O": 1}}, "hydrogen_bonds_given_to_the_outer_waters": 5, "hydrogen_bonds_taken_from_them": 8, "ωB97M-V_charge_on_them_e": 0.04, "B3LYP-D4_bonds_to_the_centre_Å": {"phosphoryl O of C₂H₆O₇P₂": [2.171, 2.193], "H₂O": [2.451, 2.555]}, "ωB97M-V_chemical_potential_less_that_with_no_outer_waters_kJ_per_mol": -15.8}], "the_first_cluster's_B3LYP-D4_atoms_Å": "Sn 0.000 0.000 0.000; O 1.942 -1.003 -0.180; P 2.990 -0.861 -1.296; O 4.265 -1.689 -0.867; O 2.525 -1.304 -2.646; C 3.498 0.925 -1.281; C 4.792 1.138 -2.071; O 3.675 1.258 0.105; P 2.124 1.975 -1.973; O 0.790 1.376 -1.482; O 2.290 3.389 -1.295; O 2.243 2.120 -3.457; H 5.039 2.208 -2.122; H 4.694 0.755 -3.094; H 5.616 0.611 -1.570; O 1.252 -0.760 3.522; O 1.420 1.196 1.600; O -0.262 -1.469 -2.074; H 4.615 -1.461 0.054; H 4.124 2.149 0.217; H 1.728 3.542 -0.459; H 1.980 -0.865 4.155; H 0.464 -0.632 4.073; H 2.316 1.193 1.173; H 1.459 0.593 2.382; H 0.633 -1.490 -2.482; H -0.367 -2.335 -1.599; O -1.571 2.436 -2.422; H -2.051 1.593 -2.607; H -0.688 2.119 -2.131; O 5.354 0.078 -5.881; H 4.403 0.027 -5.606; H 5.353 -0.178 -6.815; O -0.492 -3.624 -0.418; H 0.035 -3.398 0.384; H -1.398 -3.752 -0.098; O 0.836 3.767 0.821; H 0.930 2.901 1.276; H -0.112 3.821 0.530; O 2.740 -0.041 -5.061; H 2.716 -0.643 -4.284; H 2.553 0.821 -4.623; O -0.047 3.123 -4.757; H 0.787 2.792 -4.360; H -0.707 2.954 -4.053; O -2.533 -0.105 -2.982; H -3.262 -0.442 -2.440; H -1.752 -0.640 -2.714; O 1.321 -2.953 1.630; H 1.159 -2.332 2.369; H 1.748 -2.375 0.961; O -1.741 3.847 -0.059; H -1.800 3.318 -0.892; H -2.345 3.411 0.561; O 2.995 5.320 1.566; H 2.141 4.863 1.391; H 3.021 5.450 2.526; O 4.868 3.570 0.588; H 4.225 4.209 0.990; H 5.561 3.449 1.255; O 5.056 -0.764 1.462; H 4.524 -1.105 2.198; H 4.633 0.088 1.213"}], "run_times": ["a search by a learned potential (OrbMol-v2, with a cheap continuum), with single points by B3LYP-D4 in C-PCM water in PySCF, 2 runs (3 to 19 atoms): 18 to 232 s each on 8 vCPUs (AMD EPYC).", "relaxation of the likeliest forms by B3LYP-D4 in C-PCM water, in PySCF, 4 runs (13 to 19 atoms): 118 to 466 s each on 8 vCPUs (AMD EPYC).", "a search by a learned potential (OrbMol-v2, with a cheap continuum), with single points and forces by B3LYP-D4 in C-PCM water in PySCF (19 atoms): 189 s on 8 vCPUs (AMD EPYC).", "relaxation of the likeliest forms by B3LYP-D4 in C-PCM water, in PySCF (3 atoms): 17 s on 4 vCPUs (AMD EPYC).", "vibrations by B3LYP-D4 in C-PCM water, in PySCF, 2 runs (3 to 13 atoms): 5 to 442 s each on 4 vCPUs (AMD EPYC).", "def2-TZVPD single points in PySCF, in four functionals in SMD water, and in ωB97M-V also in C-PCM and a vacuum, 11 runs (3 to 21 atoms): 11 to 1,026 s each on 4 vCPUs (AMD EPYC, Intel Xeon).", "vibrations by B3LYP-D4 in C-PCM water, in PySCF, 7 runs (16 to 27 atoms): 189 to 1,607 s each on 16 vCPUs (AMD EPYC, Intel Xeon).", "a search of outer waters by a learned potential (OrbMol-v2, with a cheap continuum), 15 runs (52 to 63 atoms): 580 to 1,988 s each on 32 vCPUs (AMD EPYC, Intel Xeon).", "relaxation with outer waters by B3LYP-D4 in C-PCM water, in PySCF, 13 runs (52 to 55 atoms): 406 to 1,436 s each on 16 vCPUs (AMD EPYC, Intel Xeon).", "def2-TZVPD single points in PySCF, in three functionals in SMD water, 7 runs (52 to 55 atoms): 682 to 1,086 s each on 16 vCPUs (AMD EPYC, Intel Xeon).", "vibrations with outer waters by B3LYP-D4 in C-PCM water, in PySCF, 20 runs (52 to 63 atoms): 1,207 to 4,473 s each on 32 vCPUs (AMD EPYC, Intel Xeon).", "a search by a learned potential (OrbMol-v2, with a cheap continuum), with single points by B3LYP-D4 in C-PCM water in PySCF (17 atoms): 123 s on 16 vCPUs (AMD EPYC).", "a search by a learned potential (OrbMol-v2, with a cheap continuum), with single points and forces by B3LYP-D4 in C-PCM water in PySCF, 2 runs (17 to 30 atoms): 117 to 975 s each on 16 vCPUs (AMD EPYC, Intel Xeon).", "def2-TZVPD single points in PySCF, in three functionals in SMD water, 8 runs (53 to 63 atoms): 619 to 1,432 s each on 32 vCPUs (AMD EPYC, Intel Xeon).", "relaxation of the likeliest forms by B3LYP-D4 in C-PCM water, in PySCF (30 atoms): 904 s on 16 vCPUs (Intel Xeon).", "def2-TZVPD single points in PySCF, in four functionals in SMD water, and in ωB97M-V also in C-PCM and a vacuum, 3 runs (24 to 27 atoms): 867 to 917 s each on 8 vCPUs (AMD EPYC, Intel Xeon).", "relaxation with outer waters by B3LYP-D4 in C-PCM water, in PySCF, 2 runs (60 to 63 atoms): 1,231 to 2,644 s each on 32 vCPUs (AMD EPYC, Intel Xeon)."]}